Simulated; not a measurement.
{"formula": "PdAl", "space_group": "P2_13", "property": "pair of antisites", "of": {"defect": "Al and Pd on each other's sites", "charge": 0}, "method": {"name": "r²SCAN supercell, relaxed in a fixed cell", "program": "our DFT code", "known_error": "It wasn't checked against measurement; in seven tests a larger cell changed it by up to 0.34 eV, and may change it by more where the two atoms aren't neighbours or leave their sites."}, "notes": ["Two nearby atoms of unlike elements, from among Al and Pd, were exchanged in a supercell of 64 atoms that repeats every 9.7 Å, and all atoms were relaxed in the fixed cell."], "caution": "The crystal's structure or ground state is in some doubt; see the notes after the results.", "structure": {"cell": {"a": 4.865}, "sites": [["Pd", "4a", 0.1023, 0.1023, 0.1023], ["Al", "4a", 0.4056, 0.4056, 0.4056]], "relaxed_in": "r²SCAN", "starting_structure": "a calculated one from the Materials Project"}, "values": {"energy_to_exchange_two_nearby_atoms_eV": 2.54}, "ground_state": {"method": "r²SCAN", "program": "our DFT code", "energy_above_hull_meV_per_atom": 0, "magnetic_order": "none"}, "notes_on_the_results": {"notes": ["The cheapest pair is Al–Pd (2.58 Å), whose exchange takes 2.54 eV.", "The mean distance to the atoms that were nearest to each site goes from 2.61 to 2.70 Å with Pd on Al's site and from 2.61 to 2.68 Å with Al on Pd's site.", "A learned potential (PET-OMat) gave DFT its first guesses, and found no other low minimum by pushing the atoms around this pair, leaving aside any in which it goes back. Also relaxed: Al–Pd (2.56 Å), 0.11 eV higher; Al–Pd (2.65 Å), 0.15 eV higher.", "The remaining notes are on the crystal's structure and ground state.", "Only estimates put some other structures of this formula higher, so one may still be lower. They rest partly on a stored DFT result in VASP's r²SCAN+rVV10, shifted by a fit to the scale of our DFT code's r²SCAN, and partly on a structure that a learned potential relaxed, and DFT didn't."]}, "run_times": {"this_property": ["The learned potential PET-OMat, relaxations of a supercell with an antisite pair (64 atoms, 3 defect positions): 29 s on 16 vCPUs (AMD EPYC).", "Our DFT code, r²SCAN relaxation in a fixed cell, 4 runs (64 atoms, 3×3×3 k-mesh): from 2.2 min (3 steps) to 9.0 min (4 steps) on 16 vCPUs, summing to 21 min.", "Our DFT code, r²SCAN single point, 7 runs (64 atoms): from 77 s to 9.2 min (both of those: 3×3×3 k-mesh, spin-polarised) on 16 vCPUs, summing to 45 min.", "Our DFT code, r²SCAN single point, 2 runs (8 atoms): 6 s (6×6×6 k-mesh) and 24 s (2,000 k-points) on 4 vCPUs (Intel Xeon).", "Our DFT code, r²SCAN single point, 2 runs (64 atoms, 250 k-points): 4.5 to 14 min each on 32 vCPUs (AMD EPYC).", "Together these used 27 vCPU-hours.", "Its runs, timed or not, include those on the perfect crystal."]}}